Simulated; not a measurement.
{"formula": "Zr4Rh7Si6", "space_group": "Im-3m", "property": "relaxed structure and formation energy", "method": {"name": "r²SCAN", "program": "dft", "known_error": "On alloys and other crystals with few anions or none in our tests, it missed measured formation enthalpies by 0.05 eV per atom and volumes by 1.5% on average. Its competing phases and elements may have used any of our builds. Put on one zero, their energies agreed within 0.13 meV per atom in nine of ten, but about one magnetic run in fifty ended in another state."}, "notes": ["A learned potential took the relaxation's first steps, and DFT finished it. No distortion of lower symmetry was looked for, except any that an order of spins or orbitals brings, so the crystal may be unstable against one.", "The hull is built from a list of measured and predicted phases of these elements, in the same method. Most of those were relaxed by a learned potential and then loosely by DFT, which in a few left the potential's cell as it was.", "In our tests the cohesive energies of 22 transition metals missed by 0.4 eV per atom on average, and a compound carries its elements' errors in proportion.", "The states at the Fermi level are averaged over about 0.1 eV.", "A label such as Rh1 counts that element's sites, in the structure's order.", "The formation energy is relative to ω-Zr (lower in r²SCAN than its usual form), fcc Rh and diamond Si.", "Our list of phases has no other structure of this formula, so none was compared."], "structure": {"cell": {"a": 8.035}, "sites": [["Zr", "8c", 0.25, 0.25, 0.25], ["Rh", "2a", 0, 0, 0], ["Rh", "12d", 0.25, 0, 0.5], ["Si", "12e", 0.3215, 0, 0]], "relaxed_in": "r²SCAN", "before_relaxation": {"source": "a calculated one from the Alexandria database", "space_group": "Im-3m", "cell": {"a": 8.083}, "sites": [["Zr", "8c", 0.25, 0.25, 0.25], ["Rh", "2a", 0, 0, 0], ["Rh", "12d", 0.25, 0, 0.5], ["Si", "12e", 0.3198, 0, 0]]}}, "values": {"formation_energy_eV_per_atom": -1.075, "energy_above_hull_meV_per_atom": 7, "cohesive_energy_eV_per_atom": 6.3, "band_gap_eV": 0.0, "states_at_fermi_level_per_eV_per_atom": 0.32, "unenhanced_sommerfeld_coefficient_mJ_per_K2_per_mol_of_atoms": 0.75, "density_g_per_cm3": 8.03, "volume_Å3_per_atom": 15.26, "magnetic_order": "none", "dimensions_of_bonding": 3, "is_polar": false, "nearest_neighbours_Å": {"Rh–Si": 2.47, "Zr–Rh": 2.84}, "neighbours": {"Zr": "6 Rh at 2.84 Å and 6 Si at 2.90 Å [distorted cuboctahedron]", "Rh1": "6 Si at 2.58 Å [octahedron]", "Rh2": "4 Si at 2.47 Å, 4 Zr at 2.84 Å and 4 Rh at 2.84 Å [distorted cuboctahedron]", "Si": "5 Rh (4 at 2.47 and 1 at 2.58 Å), 1 Si at 2.87 Å and 4 Zr at 2.90 Å"}, "lowest_mixture_of_other_formulas": [{"formula": "ZrRhSi", "space_group": "Pnma", "share_of_atoms": 0.529, "formation_energy_eV_per_atom": -1.159, "structure_is_by_analogy": true}, {"formula": "ZrRh6Si4", "space_group": "P-6m2", "share_of_atoms": 0.324, "formation_energy_eV_per_atom": -0.972, "structure_is_from": "Alexandria"}, {"formula": "ZrRh2Si2", "space_group": "I4/mmm", "share_of_atoms": 0.147, "formation_energy_eV_per_atom": -1.053, "structure_is_by_analogy": true}], "energy_above_that_mixture_meV_per_atom": 7}, "notes_on_the_results": {"notes": ["The relaxed crystal is itself among the listed phases, one from Alexandria.", "No lower state came from starting with parallel spins."]}, "run_times": {"relaxation_and_ground_state": ["The learned potential PET-MAD, first guess at the structure, which DFT may not use (17 atoms): 15 s on 4 vCPUs (AMD EPYC).", "r²SCAN single point, 5 runs (17 atoms): from 7 s (5×5×5 k-mesh, light settings) to 13 s (5×5×5 k-mesh, spin-polarised, light settings) on 4 vCPUs (AMD EPYC), summing to 52 s.", "r²SCAN relaxation (17 atoms, 6×6×6 k-mesh, 5 steps): 9 s on 16 vCPUs (AMD EPYC).", "r²SCAN single point with band energies (17 atoms, 6×6×6 k-mesh, bands at 50 k-points): 9 s on 16 vCPUs (AMD EPYC).", "Together these used 9.3 vCPU-minutes."]}}